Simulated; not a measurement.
{"step": "CCHCH2CHCCHCHC* + O* → CCHCHCHCCHCHC* + OH*", "face": "Pt(111)", "about": "Part of a network of reactions for the thermal atomic layer deposition of Pt on itself. The slab was cut from the crystal at rev-vdW-DF2's lattice (a = 3.954 Å), and is 6.8 Å thick, with its lowest 50% of atoms held. In rev-vdW-DF2's tests of this slab with Cl, CO and an adatom, a finer k-mesh than the energies' moved an energy of adsorption by up to 0.02 eV (1.5%), a wider cell (where the site was the same) by 0.03 eV (1.7%), and more held layers by 0.04 eV (2.7%), where the percentages are of those energies' mean size.", "method": "Plane-wave PAW DFT in our DFT code. rev-vdW-DF2 made the structures and vibrations, from starts that learned potentials proposed, and r²SCAN+rVV10, optB88-vdW and RPBE are single points on those structures. optB88-vdW is close kin to rev-vdW-DF2, so their agreement shows little, and RPBE has no dispersion, so it binds large fragments too weakly. A star marks what is adsorbed. Each fragment is alone in its cell on a clean face, where a film that grows is crowded and rough. Energies are electronic, with no zero-point energy unless they say so. The slab is Pt76, with its lowest 38 atoms held, in a cell of 1.29 nm² by 25 Å, with a dipole correction. Its k-mesh is 2×2 shifted for structures and 3×3 shifted for energies, which are extrapolated from a Gaussian smearing of 0.2 eV. Each energy had a search for lower electronic states. rev-vdW-DF2's also tested for a magnet, and the other methods have spin only where it found one. Wavenumbers are with the slab held still, so by the reduced mass the stretch of a bond to one of its atoms is too low, by up to about half where that atom is much the lighter. Reactants and products are each at their lowest found, and apart, from runs that aren't among those timed here. Atoms count as bonded within 1.22 times the sum of their covalent radii plus 0.1 Å, and hollows of different stacking aren't told apart.", "search": "The learned potential PET-MAD began 18 scans and 40 guesses with the bonds half made, and refined the lowest, which it also tried at 24 other places. Another learned potential climbed from 32 copies of the lowest tops. DFT tried 3 of the lowest paths, and a lower one may exist. Moves between sites and conformers are taken to be faster than the step. One calculator jumped between all these structures, which is the likely cause of any warning on its trajectory's energy.", "known_errors": ["Against 15 barriers of small molecules on Ru, Rh, Ir and NiAl, derived from measurements (three are those of functionals that match molecular beams, one of them RPBE), the mean absolute error was 0.41 eV (46% of the mean size) in rev-vdW-DF2, 0.50 (55%) in r²SCAN+rVV10, 0.35 (39%) in optB88-vdW and 0.16 (18%) in RPBE. On average rev-vdW-DF2 put the 7 from the gas 0.56 eV (77%) too low, the 5 splittings on the surface 0.29 eV (31%) too low and the 3 recombinations 0.28 eV (22%) too high. In rev-vdW-DF2, 29 differences between them of over 0.2 eV (0.87 on average) were 58% off, and 86% had the right sign. So rev-vdW-DF2 missed our pass mark (0.2 eV and 25%, with differences under 50% off and 85% right in sign). RPBE met it. Trends between faces are barely tested. No measured case had a halogen, a precursor or a large ligand, or was on Mo or a silicide.", "A random 162 steps were searched again on PET-MAD alone, about three times as hard and from another seed. In rev-vdW-DF2 its top was over 0.1 eV lower (about 14% of a typical barrier) in 24, and that much higher in 11. Only 10 of the lower ones were converged saddles that lead to the products, and those were at most 0.5 eV lower.", "As a test of the program alone, VASP made r²SCAN+rVV10 single points on the same structures for 1099 steps of smaller fragments without spin. Its barriers differed from our DFT code's by a mean 0.004 eV (0.6% of their mean size), and by at most 0.03."], "outcome": "The top is a saddle that was converged on DFT's forces, with a negative curvature along its mode. DFT relaxations from its two sides gave the structures before and after it. Those could stop at 0.05 eV/Å, so either may be a shelf and no true minimum.", "top_above_the_reactants_eV": {"rev-vdW-DF2": 1.53, "r²SCAN+rVV10": 1.82, "optB88-vdW": 1.52, "RPBE": 1.44, "range": "0.38 eV, 24% of their mean size (0.30 eV without RPBE)"}, "reaction_energy_eV": {"rev-vdW-DF2": 0.21, "r²SCAN+rVV10": 0.25, "optB88-vdW": 0.21, "RPBE": 0.2, "range": "0.05 eV, 23% of their mean size (0.04 eV without RPBE)", "signs": "agree"}, "rates": {"about": "By transition-state theory, at kT/h over the highest in free energy of the top and the two sides, with no tunnelling, diffusion or count of equivalent paths. Where two fragments meet, a constant is per site, and is to be multiplied by both coverages. The adsorbate's atoms vibrate harmonically on a rigid slab, with imaginary modes and those under 50 cm⁻¹ raised to that, which understates the entropy of what is loosely bound.", "°C": [200, 300, 400], "forward": {"rev-vdW-DF2_zero_point_change_to_the_top_eV": -0.13, "rev-vdW-DF2_prefactor_over_the_top_at_300_°C_per_s": "1.6e+13", "log10_rate_constant_per_s": {"rev-vdW-DF2": [-1.8, 0.9, 2.8], "r²SCAN+rVV10": [-4.8, -1.6, 0.7], "optB88-vdW": [-1.7, 1.0, 2.9], "RPBE": [-0.7, 1.8, 3.5], "range": [4.1, 3.4, 2.8], "range_without_RPBE": [3.1, 2.6, 2.2]}}, "backward": {"rev-vdW-DF2_zero_point_change_to_the_top_eV": -0.11, "rev-vdW-DF2_prefactor_over_the_top_at_300_°C_per_s": "3.5e+12", "log10_rate_constant_per_s": {"rev-vdW-DF2": [-0.5, 1.8, 3.4], "r²SCAN+rVV10": [-3.0, -0.3, 1.6], "optB88-vdW": [-0.3, 2.0, 3.5], "RPBE": [0.6, 2.6, 4.1], "range": [3.6, 2.9, 2.5], "range_without_RPBE": [2.7, 2.3, 1.9]}}}, "in_rev-vdW-DF2": {"apart": {"CCHCH2CHCCHCHC*": "C to 3 Pt (×2); C to 2 Pt; C to 1 Pt (×2)", "O*": "O to 3 Pt", "CCHCHCHCCHCHC*": "C to 3 Pt (×2); C to 2 Pt; C to 1 Pt (×2)", "OH*": "O to 2 Pt"}, "along_the_path": {"before": {"eV_against_the_top_on_the_structures_mesh": -1.32, "parting_C9–H10_Å": 1.1, "forming_H10–O15_Å": 3.22, "bonded": "C to 3 Pt (×2); C to 2 Pt; C to 1 Pt (×2); O to 3 Pt"}, "top": {"eV_against_the_top_on_the_structures_mesh": 0.0, "parting_C9–H10_Å": 1.22, "forming_H10–O15_Å": 1.43, "bonded": "C to 3 Pt (×2); C to 2 Pt; C to 1 Pt (×2); O to 1 Pt"}, "after": {"eV_against_the_top_on_the_structures_mesh": -1.23, "parting_C9–H10_Å": 3.74, "forming_H10–O15_Å": 0.98, "bonded": "C to 3 Pt (×2); C to 2 Pt; C to 1 Pt (×2); O to 1 Pt"}}, "at_the_top": {"bonds_to_the_slab_Å": {"C1–Pt(s)": [1.95, 2.04, 2.05], "C6–Pt(s)": [2.11, 2.14], "C7–Pt(s)": [2.11], "C12–Pt(s)": [2.27], "C14–Pt(s)": [1.98, 1.99, 2.09], "O15–Pt(s)": [1.87]}, "own_bonds_Å": {"C1–C2": 1.44, "C2–C4": 1.37, "C4–C6": 1.45, "C6–C7": 1.48, "C7–C9": 1.51, "C9–H10": 1.22, "C9–C12": 1.48, "C12–C14": 1.41}, "bader_charge_e": -0.8, "bader_charges_e": {"C1": -0.23, "C2": 0.01, "C4": 0.01, "C6": -0.13, "C7": -0.03, "C9": -0.07, "C12": -0.03, "C14": -0.24, "O15": -0.68}, "work_function_eV": {"clean": 5.95, "with_it": 5.0}, "d_band_centre_of_the_bonded_atoms_when_clean_eV": -2.18, "largest_move_of_a_slab_atom_Å": 0.25, "wavenumbers_cm-1": "656i 114 138 203 222 258 302 330 364 385 400 439 448 475 515 549 578 612 709 740 754 810 863 874 882 941 979 1024 1096 1120 1143 1158 1172 1235 1257 1328 1336 1350 1425 1432 2917 2953 3039 3062 3096", "structure_Å": "C1 0.00 0.00 1.21; C2 -0.44 -0.27 2.55; H3 0.17 -0.85 3.24; C4 -1.70 0.20 2.83; H5 -2.18 0.06 3.80; C6 -2.39 0.92 1.78; C7 -3.39 1.97 2.07; H8 -2.95 2.84 2.59; C9 -4.71 1.58 2.70; H10 -5.43 2.54 2.50; H11 -4.67 1.59 3.81; C12 -5.44 0.42 2.17; H13 -6.32 0.10 2.73; C14 -4.94 -0.46 1.17; O15 -6.16 3.66 1.98; Pt(s) 1.61 0.26 0.15; Pt(s) -1.08 1.43 0.21; Pt(s) -0.66 -1.52 0.03; Pt(s) -3.20 -0.31 0.22; Pt(s) -3.65 2.57 0.05; Pt(s) -6.00 0.94 0.03; Pt(s) -5.57 -2.03 0.15; Pt(s) -6.23 3.66 0.11"}}, "run_times": ["a search for a fragment's poses with the learned potential PET-MAD (90 atoms): 785 s on 16 vCPUs (Intel Xeon).", "a search for a step's saddles with the learned potential PET-MAD (91 atoms): 1,940 s on 16 vCPUs (Intel Xeon).", "rev-vdW-DF2 search for a saddle and its ends in our DFT code, with the learned potential PET-MAD choosing the steps (91 atoms): 1,299 s on 16 vCPUs (Intel Xeon).", "rev-vdW-DF2 relaxation of a slab in our DFT code (76 atoms): 85 s on 16 vCPUs (Intel Xeon).", "rev-vdW-DF2 single point on a slab in our DFT code, with a search for lower electronic states, 3 runs (76 to 91 atoms): 26 to 1,054 s each on 16 vCPUs (AMD EPYC).", "r²SCAN+rVV10 single point on a slab in our DFT code, with a search for lower electronic states, 2 runs (76 to 91 atoms): 201 to 250 s each on 16 vCPUs (AMD EPYC).", "optB88-vdW single point on a slab in our DFT code, with a search for lower electronic states, 2 runs (76 to 91 atoms): 106 to 152 s each on 16 vCPUs (AMD EPYC, Intel Xeon).", "RPBE single point on a slab in our DFT code, with a search for lower electronic states, 2 runs (76 to 91 atoms): 87 to 88 s each on 16 vCPUs (AMD EPYC, Intel Xeon).", "searches for saddles and their ends with a learned potential, and not DFT (91 atoms): 16 s on one shared H100.", "rev-vdW-DF2 force constants of an adsorbate by finite differences in our DFT code, 3 runs (91 atoms): 1,009 to 1,789 s each on 16 vCPUs (Intel Xeon)."]}